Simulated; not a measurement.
{"formula": "SrSnS3", "space_group": "Pnma", "property": "shifts of the vibrations at Γ with pressure", "method": {"name": "harmonic modes at Γ, from force constants by perturbation theory in r²SCAN, in cells with 2% less and more volume, with the shape and atoms relaxed", "program": "The DFT code, with our own scripts for the modes and their slopes", "known_error": "In our tests on 14 insulators without moments, half of 62 measured slopes, all under 10 cm⁻¹ per GPa, were met within 0.4, and nine in ten within 1.1."}, "notes": ["A Grüneisen parameter is −d ln ν/d ln V, and a slope is that times the frequency over the bulk modulus, both at zero pressure and 0 K.", "In our tests, two codes' Grüneisen parameters differed by up to 0.15 for lines above 170 cm⁻¹, and mostly by up to 0.4 for those from 90 to 150, and none under 90 was compared. For a line near 90 cm⁻¹ that pressure softens fast, they were −5.9 and −4.4.", "Polar modes are taken at their transverse frequencies.", "The values leave out spin–orbit coupling.", "The remaining notes are on the crystal's structure and ground state.", "The gap in r²SCAN is typically 20 to 30% too narrow, by our tests."], "structure": {"cell": {"a": 8.336, "b": 3.888, "c": 14.179}, "sites": [["Sr", "4c", 0.0754, 0.25, 0.1769], ["Sn", "4c", 0.3278, 0.25, 0.9422], ["S", "4c", 0.2039, 0.25, 0.785], ["S", "4c", 0.3472, 0.25, 0.5047], ["S", "4c", 0.4737, 0.25, 0.1043]], "relaxed_in": "r²SCAN", "starting_structure": "a calculated one from the Materials Project"}, "values": {"highest_mode_slope_cm-1_per_GPa": 4.7, "highest_mode_gruneisen_parameter": 0.76, "least_gruneisen_parameter_of_modes_from_50_cm-1": 0.34, "modes": [{"frequency_cm-1": 51, "symmetry": "Au", "allowed_in": "neither Raman nor infrared", "gruneisen_parameter": 1.9, "slope_cm-1_per_GPa": 1.8, "kinetic_energy_and_motion": "Sn 72%, S 25%"}, {"frequency_cm-1": 52, "symmetry": "B1u", "allowed_in": "infrared", "gruneisen_parameter": 1.3, "slope_cm-1_per_GPa": 1.2, "kinetic_energy_and_motion": "Sn 59%, S 32%"}, {"frequency_cm-1": 59, "symmetry": "Ag", "allowed_in": "Raman", "gruneisen_parameter": 1.9, "slope_cm-1_per_GPa": 2.1, "kinetic_energy_and_motion": "Sr 76%, S 18%"}, {"frequency_cm-1": 63, "symmetry": "B1g", "allowed_in": "Raman", "gruneisen_parameter": 1.6, "slope_cm-1_per_GPa": 1.9, "kinetic_energy_and_motion": "Sr 81%, S 18%"}, {"frequency_cm-1": 67, "symmetry": "Ag", "allowed_in": "Raman", "gruneisen_parameter": 2.2, "slope_cm-1_per_GPa": 2.7, "kinetic_energy_and_motion": "Sn 49%, Sr 35%, S 15%"}, {"frequency_cm-1": 76, "symmetry": "B2u", "allowed_in": "infrared", "gruneisen_parameter": 1.4, "slope_cm-1_per_GPa": 1.9, "kinetic_energy_and_motion": "Sr 52%, Sn 35%"}, {"frequency_cm-1": 77, "symmetry": "B2g", "allowed_in": "Raman", "gruneisen_parameter": 1.4, "slope_cm-1_per_GPa": 1.9, "kinetic_energy_and_motion": "Sn 62%, S 21%, Sr 17%"}, {"frequency_cm-1": 79, "symmetry": "B3g", "allowed_in": "Raman", "gruneisen_parameter": 1.5, "slope_cm-1_per_GPa": 2.1, "kinetic_energy_and_motion": "Sn 88%"}, {"frequency_cm-1": 79, "symmetry": "B1g", "allowed_in": "Raman", "gruneisen_parameter": 1.3, "slope_cm-1_per_GPa": 1.9, "kinetic_energy_and_motion": "Sn 89%"}, {"frequency_cm-1": 84, "symmetry": "B3u", "allowed_in": "infrared", "gruneisen_parameter": 1.7, "slope_cm-1_per_GPa": 2.5, "kinetic_energy_and_motion": "Sn 46%, S 27%, Sr 27%"}, {"frequency_cm-1": 87, "symmetry": "B3u", "allowed_in": "infrared", "gruneisen_parameter": 2.5, "slope_cm-1_per_GPa": 4.0, "kinetic_energy_and_motion": "Sr 42%, Sn 33%, S 25%"}, {"frequency_cm-1": 94, "symmetry": "Au", "allowed_in": "neither Raman nor infrared", "gruneisen_parameter": 2.6, "slope_cm-1_per_GPa": 4.3, "kinetic_energy_and_motion": "Sr 96%"}, {"frequency_cm-1": 95, "symmetry": "B3g", "allowed_in": "Raman", "gruneisen_parameter": 2.6, "slope_cm-1_per_GPa": 4.4, "kinetic_energy_and_motion": "Sr 97%"}, {"frequency_cm-1": 95, "symmetry": "B3u", "allowed_in": "infrared", "gruneisen_parameter": 1.7, "slope_cm-1_per_GPa": 3.0, "kinetic_energy_and_motion": "Sr 82%"}, {"frequency_cm-1": 100, "symmetry": "B2g", "allowed_in": "Raman", "gruneisen_parameter": 2.2, "slope_cm-1_per_GPa": 4.0, "kinetic_energy_and_motion": "Sr 77%"}, {"frequency_cm-1": 100, "symmetry": "B1u", "allowed_in": "infrared", "gruneisen_parameter": 2.2, "slope_cm-1_per_GPa": 4.0, "kinetic_energy_and_motion": "Sr 61%, S 22%, Sn 17%"}, {"frequency_cm-1": 110, "symmetry": "Ag", "allowed_in": "Raman", "gruneisen_parameter": 2.4, "slope_cm-1_per_GPa": 4.8, "kinetic_energy_and_motion": "Sr 50%, Sn 33%, S 18%"}, {"frequency_cm-1": 113, "symmetry": "B2g", "allowed_in": "Raman", "gruneisen_parameter": 0.7, "slope_cm-1_per_GPa": 1.4, "kinetic_energy_and_motion": "Sr 57%, Sn 31%"}, {"frequency_cm-1": 126, "symmetry": "B1u", "allowed_in": "infrared", "gruneisen_parameter": 1.9, "slope_cm-1_per_GPa": 4.2, "kinetic_energy_and_motion": "Sr 85%"}, {"frequency_cm-1": 137, "symmetry": "Ag", "allowed_in": "Raman", "gruneisen_parameter": 1.1, "slope_cm-1_per_GPa": 2.8, "kinetic_energy_and_motion": "Sn 45%, S 28%, Sr 27%"}, {"frequency_cm-1": 147, "symmetry": "B2g", "allowed_in": "Raman", "gruneisen_parameter": 1.2, "slope_cm-1_per_GPa": 3.1, "kinetic_energy_and_motion": "Sn 40%, Sr 37%, S 23%"}, {"frequency_cm-1": 162, "symmetry": "Ag", "allowed_in": "Raman", "gruneisen_parameter": 1.5, "slope_cm-1_per_GPa": 4.3, "kinetic_energy_and_motion": "S 78%, Sn 16%"}, {"frequency_cm-1": 166, "symmetry": "Au", "allowed_in": "neither Raman nor infrared", "gruneisen_parameter": 1.8, "slope_cm-1_per_GPa": 5.4, "kinetic_energy_and_motion": "S 93%"}, {"frequency_cm-1": 169, "symmetry": "B3g", "allowed_in": "Raman", "gruneisen_parameter": 1.6, "slope_cm-1_per_GPa": 4.8, "kinetic_energy_and_motion": "S 99%"}, {"frequency_cm-1": 171, "symmetry": "B2g", "allowed_in": "Raman", "gruneisen_parameter": 1.42, "slope_cm-1_per_GPa": 4.4, "kinetic_energy_and_motion": "S 88%"}, {"frequency_cm-1": 173, "symmetry": "B1u", "allowed_in": "infrared", "gruneisen_parameter": 2.01, "slope_cm-1_per_GPa": 6.3, "kinetic_energy_and_motion": "S 87%"}, {"frequency_cm-1": 174, "symmetry": "B2u", "allowed_in": "infrared", "gruneisen_parameter": 2.04, "slope_cm-1_per_GPa": 6.4, "kinetic_energy_and_motion": "S 71%, Sn 15%; stretches Sn–S"}, {"frequency_cm-1": 175, "symmetry": "B3u", "allowed_in": "infrared", "gruneisen_parameter": 2.05, "slope_cm-1_per_GPa": 6.5, "kinetic_energy_and_motion": "S 88%"}, {"frequency_cm-1": 181, "symmetry": "B1g", "allowed_in": "Raman", "gruneisen_parameter": 1.8, "slope_cm-1_per_GPa": 5.9, "kinetic_energy_and_motion": "S 82%, Sr 17%"}, {"frequency_cm-1": 185, "symmetry": "Au", "allowed_in": "neither Raman nor infrared", "gruneisen_parameter": 1.68, "slope_cm-1_per_GPa": 5.6, "kinetic_energy_and_motion": "S 89%; stretches Sn–S"}, {"frequency_cm-1": 189, "symmetry": "B2u", "allowed_in": "infrared", "gruneisen_parameter": 1.76, "slope_cm-1_per_GPa": 6.0, "kinetic_energy_and_motion": "S 90%; stretches Sn–S"}, {"frequency_cm-1": 206, "symmetry": "B1g", "allowed_in": "Raman", "gruneisen_parameter": 1.1, "slope_cm-1_per_GPa": 4.1, "kinetic_energy_and_motion": "S 98%; stretches Sn–S"}, {"frequency_cm-1": 207, "symmetry": "B3g", "allowed_in": "Raman", "gruneisen_parameter": 1.1, "slope_cm-1_per_GPa": 4.1, "kinetic_energy_and_motion": "S 98%; stretches Sn–S"}, {"frequency_cm-1": 208, "symmetry": "B2u", "allowed_in": "infrared", "gruneisen_parameter": 1.87, "slope_cm-1_per_GPa": 7.0, "kinetic_energy_and_motion": "S 94%; stretches Sn–S"}, {"frequency_cm-1": 208, "symmetry": "B3u", "allowed_in": "infrared", "gruneisen_parameter": 1.03, "slope_cm-1_per_GPa": 3.9, "kinetic_energy_and_motion": "S 68%, Sn 26%"}, {"frequency_cm-1": 208, "symmetry": "B1u", "allowed_in": "infrared", "gruneisen_parameter": 0.61, "slope_cm-1_per_GPa": 2.3, "kinetic_energy_and_motion": "S 71%, Sn 27%; stretches Sn–S"}, {"frequency_cm-1": 209, "symmetry": "Au", "allowed_in": "neither Raman nor infrared", "gruneisen_parameter": 1.89, "slope_cm-1_per_GPa": 7.1, "kinetic_energy_and_motion": "S 93%; stretches Sn–S"}, {"frequency_cm-1": 216, "symmetry": "Ag", "allowed_in": "Raman", "gruneisen_parameter": 1.49, "slope_cm-1_per_GPa": 5.8, "kinetic_energy_and_motion": "S 92%"}, {"frequency_cm-1": 230, "symmetry": "B2g", "allowed_in": "Raman", "gruneisen_parameter": 1.25, "slope_cm-1_per_GPa": 5.2, "kinetic_energy_and_motion": "S 95%"}, {"frequency_cm-1": 241, "symmetry": "B3u", "allowed_in": "infrared", "gruneisen_parameter": 0.75, "slope_cm-1_per_GPa": 3.3, "kinetic_energy_and_motion": "S 93%; stretches Sn–S"}, {"frequency_cm-1": 248, "symmetry": "Ag", "allowed_in": "Raman", "gruneisen_parameter": 0.77, "slope_cm-1_per_GPa": 3.5, "kinetic_energy_and_motion": "S 85%, Sn 15%; stretches Sn–S"}, {"frequency_cm-1": 257, "symmetry": "B1u", "allowed_in": "infrared", "gruneisen_parameter": 0.93, "slope_cm-1_per_GPa": 4.3, "kinetic_energy_and_motion": "S 92%; stretches Sn–S"}, {"frequency_cm-1": 259, "symmetry": "B2g", "allowed_in": "Raman", "gruneisen_parameter": 0.8, "slope_cm-1_per_GPa": 3.8, "kinetic_energy_and_motion": "S 84%, Sn 15%; stretches Sn–S"}, {"frequency_cm-1": 265, "symmetry": "B1g", "allowed_in": "Raman", "gruneisen_parameter": 1.85, "slope_cm-1_per_GPa": 8.8, "kinetic_energy_and_motion": "S 93%; stretches Sn–S"}, {"frequency_cm-1": 265, "symmetry": "B3g", "allowed_in": "Raman", "gruneisen_parameter": 1.83, "slope_cm-1_per_GPa": 8.8, "kinetic_energy_and_motion": "S 93%; stretches Sn–S"}, {"frequency_cm-1": 269, "symmetry": "B3u", "allowed_in": "infrared", "gruneisen_parameter": 0.81, "slope_cm-1_per_GPa": 3.9, "kinetic_energy_and_motion": "S 91%; stretches Sn–S"}, {"frequency_cm-1": 270, "symmetry": "B1u", "allowed_in": "infrared", "gruneisen_parameter": 0.46, "slope_cm-1_per_GPa": 2.2, "kinetic_energy_and_motion": "S 63%, Sn 37%; stretches Sn–S"}, {"frequency_cm-1": 286, "symmetry": "Ag", "allowed_in": "Raman", "gruneisen_parameter": 0.47, "slope_cm-1_per_GPa": 2.4, "kinetic_energy_and_motion": "S 86%; stretches Sn–S"}, {"frequency_cm-1": 290, "symmetry": "B1u", "allowed_in": "infrared", "gruneisen_parameter": 0.86, "slope_cm-1_per_GPa": 4.5, "kinetic_energy_and_motion": "S 97%; stretches Sn–S"}, {"frequency_cm-1": 293, "symmetry": "B2g", "allowed_in": "Raman", "gruneisen_parameter": 0.34, "slope_cm-1_per_GPa": 1.8, "kinetic_energy_and_motion": "S 90%; stretches Sn–S"}, {"frequency_cm-1": 300, "symmetry": "Ag", "allowed_in": "Raman", "gruneisen_parameter": 0.8, "slope_cm-1_per_GPa": 4.3, "kinetic_energy_and_motion": "S 93%; stretches Sn–S"}, {"frequency_cm-1": 302, "symmetry": "B2g", "allowed_in": "Raman", "gruneisen_parameter": 0.92, "slope_cm-1_per_GPa": 5.0, "kinetic_energy_and_motion": "S 94%; stretches Sn–S"}, {"frequency_cm-1": 303, "symmetry": "B3u", "allowed_in": "infrared", "gruneisen_parameter": 0.75, "slope_cm-1_per_GPa": 4.1, "kinetic_energy_and_motion": "S 95%; stretches Sn–S"}, {"frequency_cm-1": 320, "symmetry": "B1u", "allowed_in": "infrared", "gruneisen_parameter": 0.86, "slope_cm-1_per_GPa": 5.0, "kinetic_energy_and_motion": "S 92%; stretches Sn–S"}, {"frequency_cm-1": 325, "symmetry": "Ag", "allowed_in": "Raman", "gruneisen_parameter": 0.77, "slope_cm-1_per_GPa": 4.5, "kinetic_energy_and_motion": "S 87%; stretches Sn–S"}, {"frequency_cm-1": 334, "symmetry": "B3u", "allowed_in": "infrared", "gruneisen_parameter": 0.68, "slope_cm-1_per_GPa": 4.1, "kinetic_energy_and_motion": "S 72%, Sn 28%; stretches Sn–S"}, {"frequency_cm-1": 339, "symmetry": "B2g", "allowed_in": "Raman", "gruneisen_parameter": 0.76, "slope_cm-1_per_GPa": 4.7, "kinetic_energy_and_motion": "S 82%, Sn 17%; stretches Sn–S"}], "bulk_modulus_GPa": 55, "percent_change_of_axes_for_1_percent_of_volume": {"a": 0.51, "b": 0.24, "c": 0.25}}, "ground_state": {"method": "r²SCAN", "program": "dft", "energy_above_hull_meV_per_atom": 4, "magnetic_order": "none"}, "notes_on_the_results": {"notes": ["A separate calculation of its harmonic spectrum, by frozen waves, found no imaginary mode at its own wavevectors."]}, "run_times": {"this_property": ["r²SCAN relaxation in a fixed cell, 8 runs (20 atoms, 84 k-points): from 12 s (3 steps) to 25 s (6 steps) on 16 vCPUs (AMD EPYC), summing to 2.2 min.", "r²SCAN DFPT Γ-point phonons with their ground state, 4 runs (20 atoms): from 69 s (60 k-points) to 3.1 min (198 k-points) on 16 vCPUs (AMD EPYC), summing to 9.5 min.", "Together these used 3.1 vCPU-hours."]}}